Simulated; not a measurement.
{"material": "Ir(001) on RuO₂(110) (rutile structure)", "family": "metal films on metallic oxides", "design": {"metal": "Ir(001)", "substrate": "RuO2(110)"}, "interface": "Ir(001) on RuO₂(110) (rutile structure)", "metal_structure": "fcc", "model": "A clean film on a clean face, at 0 K. It is strained to a common cell with at least six of its atoms to a layer, and never to a smaller one or a multiple of that, even where the two lattices match, so it usually meets the face at many different sites. The work of adhesion is the work to part them, or twice the metal's surface energy if that is less. The contact angle follows from it by the Young–Dupré equation.", "method": "r²SCAN+rVV10 with PAW at 450 eV, in the DFT code. The learned potential PET-MAD searched for the face's reconstruction and the film's placing, and DFT relaxed the lowest that it found, with the ceramic's lower half held and the film's outer layers rigid. There is no dipole correction. Each material's crystal and surface energy, and an insulator's band edges, were calculated once beforehand, and aren't among this design's timed runs.", "check_against_measurements": {"summary": "No measurement of wetting was found for these crystals, so the values are unchecked. On insulating oxides and halides, the same method's changes were 0.73 J/m² off, against 0.84 for predicting none.", "properties": {}}, "caution": "Some of these results are doubtful; see the notes after them.", "work_of_adhesion_J_per_m2": 2.51, "work_to_part_J_per_m2": 2.51, "work_to_part_before_sides_relax_J_per_m2": 3.53, "work_to_part_by_PET_MAD_J_per_m2": 1.86, "contact_angle_degrees": 107, "metal_surface_energy_J_per_m2": 3.55, "ceramic_surface_energy_mean_of_both_faces_J_per_m2": 1.71, "first_layer_above_highest_ceramic_atom_angstrom": 1.5, "first_layer_to_nearest_ceramic_atom": {"Ir–O": {"least_angstrom": 1.9, "mean_angstrom": 2.31}, "Ir–Ru": {"least_angstrom": 2.53, "mean_angstrom": 3.05}}, "in_the_top_angstrom_of_a_cell_of_the_bare_face": "1 O", "area_angstrom2": 78.4, "film_principal_strains": [0.0307, -0.059], "angle_as_laid_between_film_shortest_in_plane_bond_and_face_shortest_repeat_degrees": 24.3, "k_mesh": [4, 2, 1], "crystals": ["RuO₂ is indexed in P42/mnm, with a = 4.467 Å, c = 3.104 Å, as DFT relaxed it. It started from the Crystallography Open Database's entry 9007541, which PET-MAD relaxed first."], "structure_relaxed_by_PET_MAD": {"cell_angstrom": [[0.0, -6.208, 0.0], [12.634, -3.104, 0.0], [0.0, 0.0, 27.184]], "elements": ["O", "O", "O", "O", "Ru", "Ru", "Ru", "Ru", "Ru", "Ru", "Ru", "Ru", "O", "O", "O", "O", "O", "O", "O", "O", "O", "O", "O", "O", "O", "O", "O", "O", "Ru", "Ru", "Ru", "Ru", "Ru", "Ru", "Ru", "Ru", "O", "O", "O", "O", "O", "O", "O", "O", "O", "O", "O", "O", "O", "O", "O", "O", "Ru", "Ru", "Ru", "Ru", "Ru", "Ru", "Ru", "Ru", "O", "O", "O", "O", "O", "O", "O", "O", "O", "O", "O", "O", "Ir", "Ir", "Ir", "Ir", "Ir", "Ir", "Ir", "Ir", "Ir", "Ir", "Ir", "Ir", "Ir", "Ir", "Ir", "Ir", "Ir", "Ir", "Ir", "Ir", "Ir", "Ir", "Ir", "Ir", "Ir", "Ir", "Ir", "Ir", "Ir", "Ir", "Ir", "Ir", "Ir", "Ir", "Ir", "Ir", "Ir", "Ir", "Ir", "Ir", "Ir", "Ir", "Ir", "Ir"], "positions_angstrom": [[3.157, -6.209, 5.5], [3.157, -3.105, 5.5], [9.475, -6.209, 5.5], [9.475, -3.105, 5.5], [6.316, -6.209, 6.749], [6.316, -3.105, 6.749], [12.633, -6.209, 6.749], [12.633, -3.105, 6.749], [3.158, -4.657, 6.582], [3.158, -1.553, 6.582], [9.475, -4.657, 6.582], [9.475, -7.761, 6.582], [1.203, -4.657, 6.62], [1.203, -1.553, 6.62], [7.52, -4.657, 6.62], [7.52, -7.761, 6.62], [5.112, -4.658, 6.62], [5.112, -1.554, 6.62], [11.43, -4.658, 6.62], [11.43, -7.761, 6.62], [3.158, -6.208, 7.896], [3.158, -3.104, 7.896], [9.475, -6.208, 7.896], [9.475, -3.104, 7.896], [6.317, -6.208, 8.608], [6.317, -3.104, 8.608], [12.634, -6.208, 8.608], [12.634, -3.104, 8.608], [3.159, -6.208, 9.824], [3.159, -3.104, 9.824], [9.476, -6.208, 9.824], [9.476, -3.104, 9.824], [6.317, -4.656, 9.824], [6.317, -1.552, 9.824], [0.0, -1.552, 9.824], [0.0, -4.656, 9.824], [4.388, -4.656, 9.824], [4.388, -1.552, 9.824], [10.705, -4.656, 9.824], [10.705, -7.76, 9.824], [1.929, -4.656, 9.824], [1.929, -1.552, 9.824], [8.246, -4.656, 9.824], [8.246, -7.76, 9.824], [6.287, -6.222, 11.088], [6.289, -3.102, 11.061], [12.622, -6.222, 11.11], [12.624, -3.096, 11.104], [3.203, -6.206, 11.748], [3.167, -3.083, 11.74], [9.544, -6.219, 11.742], [9.557, -3.101, 11.739], [6.372, -6.266, 13.054], [6.397, -3.21, 13.033], [12.699, -6.215, 13.091], [12.665, -3.14, 13.147], [3.189, -4.638, 12.93], [3.141, -1.546, 12.962], [9.511, -4.674, 12.942], [9.452, -7.754, 12.936], [1.261, -4.683, 13.036], [1.24, -1.551, 12.988], [7.587, -4.724, 12.924], [7.568, -7.808, 12.865], [5.134, -4.688, 13.07], [5.117, -1.633, 13.261], [11.444, -4.689, 13.103], [11.396, -7.751, 13.353], [3.296, -6.139, 14.235], [3.12, -3.093, 14.176], [9.306, -6.182, 14.314], [9.393, -3.097, 14.105], [11.732, -8.051, 15.323], [10.315, -5.477, 15.944], [9.171, -9.05, 15.987], [14.954, -9.252, 15.985], [13.747, -6.712, 15.961], [12.614, -10.441, 15.902], [18.52, -11.165, 15.117], [17.549, -8.848, 15.647], [16.105, -11.827, 16.017], [20.5, -9.588, 15.863], [19.409, -13.333, 15.92], [10.877, -9.758, 17.818], [9.723, -7.225, 17.837], [8.563, -4.637, 17.851], [14.317, -11.119, 17.845], [13.136, -8.579, 17.76], [12.013, -6.052, 17.831], [17.751, -12.542, 17.89], [16.635, -10.007, 17.865], [15.466, -7.457, 17.85], [19.985, -11.372, 17.703], [18.902, -8.852, 17.863], [11.448, -7.882, 19.767], [10.299, -5.343, 19.767], [9.151, -9.011, 19.767], [14.894, -9.293, 19.767], [13.745, -6.754, 19.767], [12.596, -10.422, 19.767], [18.34, -10.704, 19.767], [17.191, -8.164, 19.767], [16.042, -11.833, 19.767], [20.637, -9.575, 19.767], [19.488, -13.244, 19.767], [10.874, -9.716, 21.684], [9.725, -7.177, 21.684], [8.576, -4.637, 21.684], [14.319, -11.127, 21.684], [13.171, -8.588, 21.684], [12.022, -6.048, 21.684], [17.765, -12.538, 21.684], [16.617, -9.998, 21.684], [15.468, -7.459, 21.684], [20.062, -11.409, 21.684], [18.914, -8.87, 21.684]]}, "structure_relaxed_by_DFT": {"cell_angstrom": [[0.0, -6.208, 0.0], [12.634, -3.104, 0.0], [0.0, 0.0, 27.184]], "elements": ["O", "O", "O", "O", "Ru", "Ru", "Ru", "Ru", "Ru", "Ru", "Ru", "Ru", "O", "O", "O", "O", "O", "O", "O", "O", "O", "O", "O", "O", "O", "O", "O", "O", "Ru", "Ru", "Ru", "Ru", "Ru", "Ru", "Ru", "Ru", "O", "O", "O", "O", "O", "O", "O", "O", "O", "O", "O", "O", "O", "O", "O", "O", "Ru", "Ru", "Ru", "Ru", "Ru", "Ru", "Ru", "Ru", "O", "O", "O", "O", "O", "O", "O", "O", "O", "O", "O", "O", "Ir", "Ir", "Ir", "Ir", "Ir", "Ir", "Ir", "Ir", "Ir", "Ir", "Ir", "Ir", "Ir", "Ir", "Ir", "Ir", "Ir", "Ir", "Ir", "Ir", "Ir", "Ir", "Ir", "Ir", "Ir", "Ir", "Ir", "Ir", "Ir", "Ir", "Ir", "Ir", "Ir", "Ir", "Ir", "Ir", "Ir", "Ir", "Ir", "Ir", "Ir", "Ir", "Ir", "Ir"], "positions_angstrom": [[3.157, -6.209, 5.5], [3.157, -3.105, 5.5], [9.475, -6.209, 5.5], [9.475, -3.105, 5.5], [6.316, -6.209, 6.749], [6.316, -3.105, 6.749], [12.633, -6.209, 6.749], [12.633, -3.105, 6.749], [3.158, -4.657, 6.582], [3.158, -1.553, 6.582], [9.475, -4.657, 6.582], [9.475, -7.761, 6.582], [1.203, -4.657, 6.62], [1.203, -1.553, 6.62], [7.52, -4.657, 6.62], [7.52, -7.761, 6.62], [5.112, -4.658, 6.62], [5.112, -1.554, 6.62], [11.43, -4.658, 6.62], [11.43, -7.761, 6.62], [3.158, -6.208, 7.896], [3.158, -3.104, 7.896], [9.475, -6.208, 7.896], [9.475, -3.104, 7.896], [6.317, -6.208, 8.608], [6.317, -3.104, 8.608], [12.634, -6.208, 8.608], [12.634, -3.104, 8.608], [3.159, -6.208, 9.824], [3.159, -3.104, 9.824], [9.476, -6.208, 9.824], [9.476, -3.104, 9.824], [6.317, -4.656, 9.824], [6.317, -1.552, 9.824], [0.0, -1.552, 9.824], [0.0, -4.656, 9.824], [4.388, -4.656, 9.824], [4.388, -1.552, 9.824], [10.705, -4.656, 9.824], [10.705, -7.76, 9.824], [1.929, -4.656, 9.824], [1.929, -1.552, 9.824], [8.246, -4.656, 9.824], [8.246, -7.76, 9.824], [6.31, -6.22, 11.081], [6.31, -3.101, 11.064], [12.624, -6.225, 11.097], [12.63, -3.09, 11.106], [3.203, -6.191, 11.712], [3.172, -3.085, 11.708], [9.559, -6.208, 11.715], [9.573, -3.081, 11.706], [6.392, -6.23, 13.058], [6.399, -3.178, 13.061], [12.699, -6.161, 13.081], [12.68, -3.122, 13.168], [3.186, -4.626, 12.895], [3.16, -1.533, 12.898], [9.52, -4.643, 12.888], [9.473, -7.734, 12.899], [1.27, -4.652, 13.053], [1.268, -1.529, 12.937], [7.614, -4.691, 12.899], [7.588, -7.785, 12.885], [5.131, -4.67, 13.017], [5.13, -1.588, 13.206], [11.432, -4.659, 13.041], [11.42, -7.731, 13.387], [3.274, -6.152, 14.171], [3.176, -3.078, 14.093], [9.317, -6.171, 14.238], [9.41, -3.09, 14.052], [11.637, -8.198, 15.408], [10.299, -5.499, 15.873], [9.131, -9.106, 15.922], [14.899, -9.331, 15.892], [13.679, -6.78, 15.891], [12.612, -10.563, 15.82], [18.463, -11.164, 15.141], [17.465, -8.825, 15.6], [16.064, -11.889, 15.948], [20.499, -9.624, 15.794], [19.384, -13.377, 15.852], [10.853, -9.81, 17.717], [9.686, -7.271, 17.737], [8.548, -4.707, 17.743], [14.306, -11.197, 17.752], [13.12, -8.647, 17.675], [11.981, -6.124, 17.751], [17.729, -12.624, 17.795], [16.597, -10.054, 17.774], [15.44, -7.51, 17.732], [19.955, -11.425, 17.61], [18.878, -8.92, 17.756], [11.423, -7.951, 19.675], [10.274, -5.412, 19.675], [9.126, -9.08, 19.675], [14.869, -9.362, 19.675], [13.72, -6.823, 19.675], [12.572, -10.491, 19.675], [18.315, -10.773, 19.675], [17.166, -8.234, 19.675], [16.017, -11.902, 19.675], [20.612, -9.644, 19.675], [19.463, -13.312, 19.675], [10.849, -9.785, 21.592], [9.7, -7.246, 21.592], [8.552, -4.706, 21.592], [14.295, -11.196, 21.592], [13.146, -8.657, 21.592], [11.997, -6.117, 21.592], [17.74, -12.607, 21.592], [16.592, -10.068, 21.592], [15.443, -7.528, 21.592], [20.038, -11.478, 21.592], [18.889, -8.939, 21.592]]}, "notes_on_the_results": {"known_limit": "There is no Hubbard U, and no spin unless the metal is a magnet, so the oxide's metal ions at the cut face may be poorly described. ", "warnings": ["Relaxed from where they part, the two sides would give 2.59 J/m². The work to part is less, since a side lies lower when it's relaxed as it was first made."]}, "run_times": ["search of a film's placings with PET-MAD (116 atoms): 87 s on 16 vCPUs (AMD EPYC).", "r²SCAN+rVV10 relaxation of a slab, 5 runs (44 to 116 atoms): 37 to 486 s each on 16 vCPUs (AMD EPYC, Intel Xeon)."]}